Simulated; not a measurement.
{"formula": "AgIn5Te4Se4", "space_group": "P-42m", "property": "band gap under pressure", "method": {"name": "r²SCAN+rVV10, from cells of slightly less and more volume with the shape and atoms relaxed, at 0 K", "program": "dft", "known_error": "In our tests of r²SCAN on nine mostly stiff crystals without moments, the gap's dE/d ln V was on average 1.0 eV from the measured one and its dE/dP 7 meV per GPa, though a soft crystal's error per GPa can be many times that."}, "notes": ["The slopes leave out spin–orbit coupling, which can change them.", "The remaining notes are on the crystal's structure and ground state.", "r²SCAN+rVV10 puts Cu's and Ag's filled d levels too high, so such a compound's gap is typically 0.6 to 1.1 eV too narrow, and can close."], "caution": "Some of these results are doubtful; see the notes after them.", "structure": {"cell": {"a": 6.08, "c": 11.983}, "sites": [["Ag", "1a", 0, 0, 0], ["In", "1b", 0.5, 0.5, 0.5], ["In", "4m", 0, 0.5, 0.2634], ["Te", "4n", 0.2735, 0.2735, 0.1215], ["Se", "4n", 0.2318, 0.2318, 0.6023]], "relaxed_in": "r²SCAN+rVV10", "starting_structure": "a calculated one, made by putting other elements into a structure from the Materials Project or the Crystallography Open Database and relaxing it with the learned potential PET-OMat"}, "values": {"gap_slope_with_pressure_meV_per_GPa": 27.3, "gap_slope_with_log_volume_eV": -0.84, "least_direct_gap_slope_with_log_volume_eV": -0.26, "hydrostatic_bulk_modulus_GPa": 30.6}, "ground_state": {"method": "r²SCAN+rVV10", "program": "dft", "energy_above_hull_meV_per_atom": 11, "band_gap_eV": 0.33, "band_gap_with_spin_orbit_eV": 0.34, "magnetic_order": "none"}, "notes_on_the_results": {"notes": ["With 1% less and more volume (steps of 0.01 in ln V), and the shape and atoms relaxed, the pressure changes by +0.31 and −0.30 GPa, which is a bulk modulus of 30.6 GPa. Each 1% of volume changes a by 0.26% and c by 0.48%.", "The r²SCAN+rVV10 gap changes by +8 meV when squeezed and by −9 meV when stretched, so dE/d ln V is −0.84 eV and dE/dP is 27.3 meV per GPa.", "The least direct gap changes by +3 meV when squeezed and by −3 meV when stretched, so its dE/d ln V is −0.26 eV and its dE/dP is 8.6 meV per GPa.", "A slope of under 1 eV in the volume is within the method's error, so even its sign is unsure."]}, "run_times": {"this_property": ["r²SCAN+rVV10 relaxation in a fixed cell, 5 runs (14 atoms, 100 k-points): from 17 s (1 step) to 28 s (4 steps) on 16 vCPUs (AMD EPYC), summing to 1.9 min.", "r²SCAN+rVV10 single point with band energies, 3 runs (14 atoms, 75 k-points, bands at 47 k-points): 17 to 19 s each on 16 vCPUs (AMD EPYC), summing to 54 s.", "Together these used 46 vCPU-minutes."]}}